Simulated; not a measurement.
{"formula": "CrTa2S6", "space_group": "C2/m", "property": "magnetic ground state among collinear orders", "method": {"name": "r²SCAN+rVV10", "program": "dft", "known_error": "On insulators without a U in our tests, it told rightly whether a magnet has a net moment or is an antiferromagnet in 124 of 135, missed measured ordered moments by 0.4 μB on average, and gave an order to 9 of 22 that really have none. Its competing phases and elements may have used any of our builds. Put on one zero, their energies agreed within 0.13 meV per atom in nine of ten, but about one magnetic run in fifty ended in another state."}, "notes": ["The moments are spins alone, and a site's is that within a sphere whose radius is about 0.4 of its atom's shortest bond.", "A label such as S1 counts that element's sites, in the structure's order.", "The values with spin–orbit coupling rest on a further run, with no atom moved and the spins started along c. All the others leave it out."], "caution": "Some of these results are doubtful; see the notes after them.", "structure": {"cell": {"a": 11.996, "b": 3.268, "c": 10.043, "beta": 115.94}, "sites": [["Cr", "2a", 0, 0, 0], ["Ta", "4i", 0.3133, 0, 0.7044], ["S", "4i", 0.0138, 0, 0.2407], ["S", "4i", 0.2165, 0, 0.1268], ["S", "4i", 0.3397, 0, 0.4605]], "relaxed_in": "r²SCAN+rVV10", "starting_structure": "a calculated one from the Alexandria database"}, "values": {"magnetic_order": "antiferromagnetic", "kind_of_order_is_decided_in_this_method": true, "net_moment_μB_per_formula_unit": 0.0, "site_moments_μB": {"Cr": [3.01, -3.01], "S1": [0.04, -0.04], "S2": [0.04, -0.04]}, "with_spin_orbit": {"sizes_of_spin_moments_μB": {"Cr": 3.01}}, "without_it_on_the_same_k_points": {"sizes_of_spin_moments_μB": {"Cr": 3.01}}, "list_of_orders": [{"order": "the ground state's order (spins opposed in all of the Cr–Cr pairs at 3.27 Å, half at 6.22 Å and half at 9.34 Å)", "energy_meV_per_magnetic_atom": -167}, {"order": "spins opposed in half of the Cr–Cr pairs at 3.27 Å, 3/4 at 6.22 Å and 1/4 at 9.34 Å", "energy_meV_per_magnetic_atom": -62}, {"order": "spins opposed in half of the Cr–Cr pairs at 3.27 Å, 1/4 at 6.22 Å and 1/4 at 9.34 Å", "energy_meV_per_magnetic_atom": -62}, {"order": "spins opposed in none of the Cr–Cr pairs at 3.27 Å, all at 6.22 Å and none at 9.34 Å", "energy_meV_per_magnetic_atom": -1.1}, {"order": "parallel spins", "energy_meV_per_magnetic_atom": 0}]}, "ground_state": {"method": "r²SCAN+rVV10", "program": "dft", "energy_above_hull_meV_per_atom": 95}, "notes_on_the_results": {"notes": ["By their coarse meshes of k-points, the list's energies can be several meV off.", "Another structure of this formula, one from Alexandria in space group C2/m too but with its atoms arranged differently, lies 84 meV per atom below the crystal.", "Spins are opposed in all of the Cr–Cr pairs at 3.27 Å. The spins form alternating (1 1 −1) layers, 3.1 Å apart.", "This is the lowest state found from 11 collinear starts. The list's distances and energies, per Cr, are from rougher runs with fewer k-points, on the structure relaxed from parallel spins. With the two compared states relaxed and with the full k-points, this state lies 169 meV per Cr below parallel spins. The list leaves out further states, from −0.8 up.", "Calculated moments can open a gap as narrow as this crystal's in one that is really a metal, as r²SCAN's do in TaSe₂, though a real gap may also be wider."]}}